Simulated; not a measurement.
{"formula": "Zr4AlGe", "space_group": "P4/mcc", "property": "relaxed structure and formation energy", "method": {"name": "r²SCAN", "program": "dft", "known_error": "On alloys and other crystals with few anions or none in our tests, it missed measured formation enthalpies by 0.05 eV per atom and volumes by 1.5% on average. Its competing phases and elements may have used any of our builds. Put on one zero, their energies agreed within 0.13 meV per atom in nine of ten, but about one magnetic run in fifty ended in another state."}, "notes": ["A learned potential took the relaxation's first steps, and DFT finished it. No distortion of lower symmetry was looked for, except any that an order of spins or orbitals brings, so the crystal may be unstable against one.", "The hull is built from a list of measured and predicted phases of these elements, in the same method. Most of those were relaxed by a learned potential and then loosely by DFT, which in a few left the potential's cell as it was.", "In our tests the cohesive energies of 22 transition metals missed by 0.4 eV per atom on average, and a compound carries its elements' errors in proportion.", "The states at the Fermi level are averaged over about 0.1 eV.", "The formation energy is relative to ω-Zr (lower in r²SCAN than its usual form), fcc Al and diamond Ge.", "Our list of phases has no other structure of this formula, so none was compared."], "values": {"formation_energy_eV_per_atom": -0.584, "energy_above_hull_meV_per_atom": 21, "cohesive_energy_eV_per_atom": 5.62, "band_gap_eV": 0.0, "states_at_fermi_level_per_eV_per_atom": 0.75, "unenhanced_sommerfeld_coefficient_mJ_per_K2_per_mol_of_atoms": 1.77, "density_g_per_cm3": 6.27, "volume_Å3_per_atom": 20.51, "magnetic_order": "none", "dimensions_of_bonding": 3, "is_polar": false, "nearest_neighbours_Å": {"Al–Al": 2.72, "Ge–Ge": 2.72, "Zr–Ge": 2.87}, "neighbours": {"Zr": "2 Ge at 2.87 Å, 2 Al at 2.91 Å and 11 Zr (1 at 2.92 and 10 at 3.28 to 3.64 Å)", "Al": "2 Al at 2.72 Å and 8 Zr at 2.91 Å", "Ge": "2 Ge at 2.72 Å and 8 Zr at 2.87 Å"}, "lowest_mixture_of_other_formulas": [{"formula": "Zr2Ge", "space_group": "I4/mcm", "share_of_atoms": 0.5, "formation_energy_eV_per_atom": -0.806, "structure_is_by_analogy": true}, {"formula": "Zr3Al", "space_group": "Pm-3m", "share_of_atoms": 0.267, "formation_energy_eV_per_atom": -0.309, "structure_is_from": "the Materials Project"}, {"formula": "Zr4Al3", "space_group": "P6/mmm", "share_of_atoms": 0.233, "formation_energy_eV_per_atom": -0.512, "structure_is_from": "the Materials Project"}], "energy_above_that_mixture_meV_per_atom": 21}, "structure": {"cell": {"a": 6.727, "c": 5.439}, "sites": [["Zr", "8m", 0.1565, 0.3492, 0], ["Al", "2a", 0, 0, 0.25], ["Ge", "2c", 0.5, 0.5, 0.25]], "relaxed_in": "r²SCAN", "before_relaxation": {"source": "a calculated one from the Alexandria database", "space_group": "P4/mcc", "cell": {"a": 6.732, "c": 5.462}, "sites": [["Zr", "8m", 0.1561, 0.3484, 0], ["Al", "2a", 0, 0, 0.25], ["Ge", "2c", 0.5, 0.5, 0.25]]}}, "notes_on_the_results": {"notes": ["The relaxed crystal is itself among the listed phases, one from Alexandria.", "No lower state came from starting with parallel or opposed spins."]}, "run_times": {"relaxation_and_ground_state": ["The learned potential PET-MAD, first guess at the structure, which DFT may not use (12 atoms): 12 s on 4 vCPUs (Intel Xeon).", "r²SCAN single point, 10 runs (12 atoms): from 10 s (128 k-points, light settings) to 67 s (128 k-points, spin-polarised, light settings) on 4 vCPUs, summing to 5.1 min.", "r²SCAN single point, 2 runs (24 atoms, 64 k-points, spin-polarised, light settings): 9 to 10 s each on 16 vCPUs (AMD EPYC).", "r²SCAN relaxation (12 atoms, 160 k-points, 5 steps): 9 s on 16 vCPUs (AMD EPYC).", "r²SCAN single point with band energies (12 atoms, 160 k-points, bands at 108 k-points): 11 s on 16 vCPUs (AMD EPYC).", "Together these used 31 vCPU-minutes."]}}